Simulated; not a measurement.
{"formula": "CsOH·2H2O", "space_group": "Pca2_1", "property": "surface energy and band edges", "of": {"face": "(1 1 0)", "termination": "2 H (out of OH2), with O2H2 (out of O2H4) at 0.19 Å, half a plane of H at 0.40 Å, 2 H (out of O2H4) at 0.53 Å, O (out of OH2) at 0.87 Å and OH at 0.98 Å beneath it as cut"}, "method": {"name": "r²SCAN on a slab, with HSE06 for the band edges that are marked so", "program": "dft", "known_error": "In our tests on ten faces, ionisation energies were on average 0.4 eV off in HSE06 and 0.8 in r²SCAN, and up to 1.1 and 1.7 too low (MgO), and seven faces' affinities 0.3 and 0.4 eV off on average, and up to 0.9 and 1.2; the surface energy is untested."}, "notes": ["The band edges are the crystal's own, and leave out the face's states in the gap.", "The cut isn't flat, but goes round some atoms.", "The slab is bare and stoichiometric. A learned potential (PET-OMat) chose its cut and starting positions, from which r²SCAN relaxed it, with its middle held. A reconstruction may have been missed.", "The remaining notes are on the crystal's structure and ground state.", "The gap in r²SCAN is typically 20 to 30% too narrow, by our tests."], "caution": "Some of these results are doubtful; see the notes after them.", "values": {"surface_energy_J_per_m2": 0.25, "ionisation_energy_eV": 5.96, "electron_affinity_eV": 0.6, "ionisation_energy_hse06_eV": 6.78, "electron_affinity_hse06_eV": 0.35, "gap_at_face_eV": 4.72, "filled_surface_states_above_valence_top_eV": 0.38, "empty_surface_states_below_conduction_bottom_eV": 0.26, "tensile_surface_stress_averaged_over_directions_N_per_m": 0.3, "outer_atoms_move_out_from_slab_middle_A": {"H": {"least": -0.2, "greatest": 0.26}}}, "structure": {"cell": {"a": 13.205, "b": 6.745, "c": 9.038}, "sites": [["Cs", "4a", 0.0797, 0.0623, 0], ["Cs", "4a", 0.154, 0.4028, 0.3882], ["O", "4a", 0.0093, 0.3114, 0.6728], ["O", "4a", 0.0597, 0.6843, 0.7395], ["O", "4a", 0.1255, 0.5251, 0.0047], ["O", "4a", 0.1448, 0.8955, 0.3614], ["O", "4a", 0.197, 0.1921, 0.6934], ["O", "4a", 0.2287, 0.8069, 0.6252], ["H", "4a", 0.0341, 0.7507, 0.2454], ["H", "4a", 0.0439, 0.5447, 0.7108], ["H", "4a", 0.0719, 0.5864, 0.0708], ["H", "4a", 0.108, 0.5795, 0.9071], ["H", "4a", 0.1267, 0.7213, 0.692], ["H", "4a", 0.1232, 0.2265, 0.686], ["H", "4a", 0.1777, 0.8663, 0.4588], ["H", "4a", 0.1962, 0.8669, 0.2844], ["H", "4a", 0.2051, 0.0529, 0.6644], ["H", "4a", 0.2246, 0.707, 0.0889]], "relaxed_in": "r²SCAN", "starting_structure": "a measured one from the Crystallography Open Database", "slab": {"atoms": 216, "thickness_A": 18.0, "surface_cell": {"a": 9.04, "b": 14.83, "gamma": 90.0}}}, "ground_state": {"method": "r²SCAN", "program": "dft", "energy_above_hull_meV_per_atom": 0, "magnetic_order": "none"}, "notes_on_the_results": {"notes": ["Relaxing forms new O–H bonds of 1.01 Å.", "It moves H atoms by up to 1.3 Å, so the values are of a face that has rearranged, and may no longer end as it was cut.", "The lowest of the face's empty states lies only 0.85 eV under the vacuum level, and so may reach well outside the face.", "The cut breaks 9.0 Cs–O (3.19 to 3.49 Å) bonds per nm², besides 6.0 Cs–O (3.56 to 3.67 Å) contacts and 10.4 H···O (1.57 to 1.95 Å) hydrogen bonds, for the two new faces together.", "Another cut of this face gives 0.25 J/m²."]}, "run_times": {"this_property": ["The learned potential PET-OMat, first guess at the structure, which DFT may not use (72 atoms): 16 s on 4 vCPUs (AMD EPYC).", "The learned potential PET-OMat, screening and relaxations of candidate slabs, 7 runs: from 7 s (at most 128 atoms) to 19 min (at most 200 atoms, 6 faces) on 16 vCPUs, summing to 59 min.", "r²SCAN single point, 18 runs: from 10 s (72 atoms, 18 k-points) to 3.6 min (216 atoms, 6 k-points, cell with vacuum) on 16 vCPUs, summing to 21 min.", "r²SCAN relaxation in a fixed cell, 9 runs (cell with vacuum): from 1.7 min (144 atoms, 4 k-points, 16 steps) to 5.1 min (216 atoms, 4 k-points, 10 steps) on 16 vCPUs, summing to 25 min.", "r²SCAN single point with band energies, 5 runs: from 21 s (72 atoms, 12 k-points, bands at 1 k-point) to 5.5 min (216 atoms, 6 k-points, bands at 12 k-points, cell with vacuum) on 16 vCPUs (Intel Xeon), summing to 18 min.", "r²SCAN single point with band energies (72 atoms, 8 k-points, bands at 1 k-point): 37 s on 4 vCPUs (Intel Xeon).", "HSE06 single point (72 atoms, 8 k-points): 52 s on 32 vCPUs (Intel Xeon).", "HSE06 single point, 4 runs (cell with vacuum): from 60 s (72 atoms, 4 k-points) to 3.8 min (144 atoms, 2 k-points) on 16 vCPUs (Intel Xeon), summing to 9.4 min.", "Together these used 36 vCPU-hours.", "These runs were for 6 cuts of its faces together."]}}